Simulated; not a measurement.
{"material": "amorphous SiO₂/largely crystalline HfO₂ with an oxide layer of 75% V and 25% Mg", "family": "dipole layers between amorphous silica and largely crystalline hafnia", "design": {"dopant": "Mg", "codopant": "V", "share": 75}, "added_cations_1e14_per_cm2": {"Mg": 1.81, "V": 5.44}, "method": "Learned potentials made this structure. NEP89 quenched the two films, and PET-MAD relaxed them, and then, with every mass set to 25 u, melted the middle of the stack at 5000 K, held it at 3200 K for 4.5 ps, cooled it to 1400 K in 9 ps and then to 100 K, and relaxed it. r²SCAN at 500 eV (PAW, Γ point, dipole correction) then relaxed it for up to 12 steps, towards 0.12 eV/Å. Atoms tagged 0 stayed where the potentials put them, and those tagged 2 moved as one body. The undoped stacks' and crystalline oxides' values were calculated beforehand in the DFT code, with the same PAW files. A threshold shift is the vacuum step of a blank, which is the same stack with a layer of HfO₂, less this stack's.", "check_against_measurements": "This method missed its check: for six elements, differences between mean shifts were 0.32 V off, where 0.25 was allowed and predicting no change gives 0.44. That supports a large change's direction, and not its size. The other quantities are unchecked. No measured shift was compared for V.", "limits": "There is no silicon channel, gate metal or fixed charge, and the layer was put at the interface by hand. The potentials have no explicit long-range electrostatics. PET-MAD's energies favour large dipoles more than r²SCAN's do, so it probably exaggerates differences between layers. The slab's free faces can set its gap. The melt's height is fixed by an assumed volume for each oxide, which the added thickness mostly repeats.", "note": "This is one small glass. Its step scatters from glass to glass by 0.6 to 1.2 V, depending on the layer, so only the mean of many is a prediction. A state's shares are as the DFT code divides it among the atoms, and another division would give other shares.", "zero_of_the_shifts": "The blank only adds HfO₂ to HfO₂, which should shift nothing, yet its vacuum step lies 0.26 ± 0.05 V from that of the stack with no layer, for an unknown cause. So the zero of these shifts is unsure by about that much, and those from the blank were mostly more negative than the measured ones. This layer's mean shift is negative from the blank and positive from the stack with no layer, so the calculation doesn't show which way it moves a threshold.", "threshold_shift_of_all_cells_V": {"mean": -0.154, "standard_error": 0.07, "cells": 122, "mean_from_the_stack_with_no_layer": 0.121}, "r2SCAN": {"vacuum_step_hafnia_less_silica_eV": -1.131, "slab_gap_eV": 1.611, "highest_filled_state_shares": {"O": 0.95, "Si": 0.0, "Hf": 0.03, "V": 0.01, "Mg": 0.01}, "lowest_empty_state_shares": {"O": 0.25, "Si": 0.0, "Hf": 0.03, "V": 0.72, "Mg": 0.0}, "threshold_shift_V": -0.496, "largest_force_left_eV_per_angstrom": 0.045, "dopants": {"Mg": {"effective_coordination_number": 4.22, "oxygen_bond_angstrom": 2.053, "share_of_its_oxygens_on_Si": 0.0, "share_of_its_oxygens_on_Hf": 0.62}, "V": {"effective_coordination_number": 4.22, "oxygen_bond_angstrom": 1.739, "share_of_its_oxygens_on_Si": 0.12, "share_of_its_oxygens_on_Hf": 0.71}}, "Si_O_Si_bridges": 46, "oxygens_on_one_Si": 4, "O_O_bonds": 0}, "structure_from_the_learned_potentials": {"cell_angstrom": [10.5, 10.5, 30.0], "elements": "O O O Si O Si Si Si O O O O O O Si O Si Si O O O O O O Si O Si O O Si Si Si O Si O O O Si Si O O O O O O O O Si O O O Si O Si O O O O O O Si O Si O Si O Si O Si O Si O O O O O O O Hf O O O O O O Hf Hf Hf O Hf O Hf O O Hf O O O O O O O O O O Hf O O Hf O O O O Hf O Hf Hf O O O O Hf O Hf O O Hf O O O Hf Hf O O Hf Hf Hf Hf O Hf Hf O O Hf V O O V O O O O O O O O V V O Mg O Mg O O V O O V O", "tags": "1010001111111110011110001100010101011111001110111010111000000010011100001121121121221222111112221212112112221122111122222121122111112122222122211111111111111111111111111", "positions_angstrom": [[6.643, 7.87, 11.495], [4.009, 0.845, 6.002], [1.254, 1.508, 12.546], [4.506, 9.771, 6.116], [3.148, 3.468, 6.469], [2.521, 4.906, 7.065], [3.336, 5.178, 10.071], [9.135, 2.939, 9.486], [5.352, 10.27, 12.394], [9.402, 5.349, 11.121], [9.101, 1.916, 12.758], [1.96, 10.017, 15.882], [1.771, 5.149, 10.626], [9.168, 8.346, 12.479], [5.221, 0.694, 13.69], [4.399, 2.02, 8.362], [7.486, 9.611, 6.308], [4.423, 2.317, 9.989], [2.874, 7.464, 15.36], [3.258, 1.682, 10.961], [7.694, 10.34, 11.427], [7.993, 0.663, 6.166], [10.472, 0.589, 6.551], [8.596, 8.468, 5.894], [6.164, 0.266, 11.106], [6.734, 5.487, 10.746], [9.773, 7.464, 6.449], [3.448, 8.718, 5.405], [9.188, 4.302, 8.579], [2.808, 1.979, 12.505], [3.411, 1.947, 7.064], [7.935, 4.612, 11.357], [0.634, 7.739, 5.56], [10.488, 2.402, 12.084], [2.069, 1.305, 7.722], [3.7, 1.201, 13.597], [0.673, 6.508, 12.612], [8.033, 8.736, 11.392], [0.47, 5.225, 11.669], [7.929, 3.242, 10.49], [2.666, 6.396, 6.357], [0.243, 10.16, 8.947], [8.684, 8.541, 9.925], [4.25, 3.873, 10.356], [0.385, 3.898, 12.582], [9.349, 5.873, 6.377], [5.584, 9.867, 9.939], [0.28, 8.051, 12.285], [0.606, 8.246, 10.673], [8.902, 1.745, 8.445], [5.822, 1.769, 10.62], [9.834, 4.478, 7.09], [4.227, 6.357, 10.802], [7.872, 2.626, 13.591], [10.386, 2.512, 10.447], [1.863, 9.152, 7.245], [10.144, 7.732, 8.026], [6.03, 9.548, 5.535], [9.42, 3.087, 6.285], [0.948, 4.583, 7.239], [9.185, 1.55, 6.845], [3.348, 5.159, 8.422], [5.803, 6.794, 10.56], [7.209, 9.273, 7.871], [2.166, 7.961, 6.131], [6.436, 1.798, 13.59], [10.199, 8.67, 9.371], [7.672, 4.104, 12.896], [1.078, 0.036, 7.607], [4.611, 9.432, 7.714], [5.838, 8.989, 8.669], [5.655, 7.423, 9.057], [2.956, 7.638, 20.414], [1.059, 2.134, 18.922], [1.664, 4.349, 24.542], [5.274, 8.435, 17.109], [3.221, 9.71, 18.926], [4.103, 0.84, 24.592], [1.73, 6.276, 16.942], [6.236, 4.317, 20.895], [1.7, 2.602, 22.586], [7.133, 5.326, 16.584], [1.663, 0.849, 24.539], [6.916, 7.843, 24.543], [0.567, 0.762, 20.996], [5.541, 4.343, 23.069], [0.293, 4.346, 23.067], [8.209, 6.092, 24.167], [3.536, 1.406, 17.944], [9.798, 0.992, 19.36], [4.845, 4.344, 17.486], [1.812, 5.843, 20.174], [8.238, 7.833, 20.426], [4.106, 4.342, 24.593], [5.541, 0.841, 23.07], [9.354, 0.845, 24.595], [10.091, 1.376, 17.172], [1.702, 9.594, 22.585], [0.59, 9.817, 18.872], [9.357, 4.344, 24.592], [5.338, 2.252, 19.084], [1.743, 4.742, 18.341], [9.672, 2.597, 22.777], [3.162, 4.391, 20.509], [0.826, 6.976, 18.638], [8.207, 9.592, 24.168], [9.677, 9.597, 22.779], [4.424, 2.592, 22.779], [7.213, 9.674, 20.492], [6.472, 7.608, 15.134], [6.951, 6.094, 22.584], [9.675, 6.094, 22.774], [0.572, 4.316, 20.922], [1.986, 2.846, 20.555], [5.278, 10.234, 14.984], [6.934, 2.47, 20.389], [8.206, 2.594, 24.17], [4.426, 9.591, 22.777], [6.952, 9.588, 22.586], [6.916, 4.346, 24.54], [1.665, 7.843, 24.536], [9.764, 8.179, 19.095], [1.702, 6.091, 22.58], [8.164, 1.473, 16.697], [8.568, 9.876, 18.915], [4.426, 6.092, 22.777], [0.29, 0.847, 23.069], [0.415, 8.033, 20.903], [3.197, 0.972, 20.641], [5.902, 6.541, 18.716], [1.834, 9.482, 20.504], [4.493, 8.018, 19.137], [9.357, 7.842, 24.589], [5.764, 0.862, 20.971], [0.293, 7.843, 23.064], [5.544, 7.841, 23.07], [2.957, 6.091, 24.165], [2.956, 2.593, 24.168], [4.106, 7.841, 24.593], [6.94, 6.172, 20.398], [2.957, 9.59, 24.167], [6.949, 2.592, 22.587], [6.913, 0.842, 24.54], [5.337, 6.288, 16.638], [3.22, 4.091, 14.787], [4.432, 5.242, 15.033], [1.805, 4.687, 15.523], [4.377, 0.679, 19.421], [8.306, 0.948, 20.845], [3.629, 2.776, 15.79], [8.141, 2.249, 18.675], [3.53, 6.738, 17.775], [1.116, 8.897, 13.368], [8.358, 2.622, 15.124], [0.49, 7.733, 16.035], [5.645, 9.845, 19.156], [4.761, 2.713, 17.306], [6.25, 9.08, 15.862], [8.325, 5.227, 19.227], [1.727, 0.44, 17.563], [5.714, 7.896, 20.901], [0.556, 3.396, 17.506], [8.742, 7.302, 17.568], [9.892, 4.854, 16.918], [1.631, 8.581, 15.098], [6.136, 2.094, 16.631], [7.632, 10.066, 16.252], [8.521, 5.62, 17.535], [3.013, 3.525, 13.102]]}, "structure_after_r2SCAN": {"cell_angstrom": [10.5, 10.5, 30.0], "elements": "O O O Si O Si Si Si O O O O O O Si O Si Si O O O O O O Si O Si O O Si Si Si O Si O O O Si Si O O O O O O O O Si O O O Si O Si O O O O O O Si O Si O Si O Si O Si O Si O O O O O O O Hf O O O O O O Hf Hf Hf O Hf O Hf O O Hf O O O O O O O O O O Hf O O Hf O O O O Hf O Hf Hf O O O O Hf O Hf O O Hf O O O Hf Hf O O Hf Hf Hf Hf O Hf Hf O O Hf V O O V O O O O O O O O V V O Mg O Mg O O V O O V O", "tags": "1010001111111110011110001100010101011111001110111010111000000010011100001121121121221222111112221212112112221122111122222121122111112122222122211111111111111111111111111", "positions_angstrom": [[6.634, 7.89, 11.502], [4.009, 0.845, 6.002], [1.286, 1.642, 12.59], [4.506, 9.771, 6.116], [3.148, 3.468, 6.469], [2.521, 4.906, 7.065], [3.353, 5.206, 10.067], [9.148, 2.942, 9.484], [5.33, 10.38, 12.412], [9.431, 5.437, 11.06], [9.113, 1.988, 12.749], [1.908, 10.348, 15.779], [1.79, 5.182, 10.621], [9.166, 8.362, 12.46], [5.248, 0.871, 13.665], [4.399, 2.02, 8.362], [7.486, 9.611, 6.308], [4.435, 2.359, 9.976], [2.853, 7.799, 15.314], [3.255, 1.794, 10.973], [7.677, 10.359, 11.447], [7.993, 0.663, 6.166], [10.472, 0.589, 6.551], [8.596, 8.468, 5.894], [6.155, 0.292, 11.101], [6.764, 5.528, 10.676], [9.773, 7.464, 6.449], [3.448, 8.718, 5.405], [9.188, 4.302, 8.579], [2.823, 2.16, 12.508], [3.411, 1.947, 7.064], [7.973, 4.687, 11.304], [0.634, 7.739, 5.56], [10.501, 2.479, 12.084], [2.069, 1.305, 7.722], [3.75, 1.425, 13.594], [0.7, 6.575, 12.603], [8.022, 8.76, 11.388], [0.481, 5.301, 11.645], [7.958, 3.279, 10.496], [2.666, 6.396, 6.357], [0.243, 10.16, 8.947], [8.67, 8.574, 9.919], [4.306, 3.923, 10.325], [0.344, 3.989, 12.569], [9.349, 5.873, 6.377], [5.589, 9.861, 9.95], [0.278, 8.104, 12.257], [0.6, 8.25, 10.646], [8.902, 1.745, 8.445], [5.83, 1.789, 10.591], [9.834, 4.478, 7.09], [4.234, 6.384, 10.814], [7.908, 2.765, 13.55], [10.408, 2.535, 10.443], [1.863, 9.152, 7.245], [10.144, 7.732, 8.026], [6.03, 9.548, 5.535], [9.42, 3.087, 6.285], [0.948, 4.583, 7.239], [9.185, 1.55, 6.845], [3.348, 5.159, 8.422], [5.806, 6.815, 10.56], [7.209, 9.273, 7.871], [2.166, 7.961, 6.131], [6.48, 1.939, 13.545], [10.184, 8.679, 9.361], [7.713, 4.233, 12.851], [1.078, 0.036, 7.607], [4.611, 9.432, 7.714], [5.838, 8.989, 8.669], [5.655, 7.423, 9.057], [2.98, 7.998, 20.348], [1.122, 2.488, 18.84], [1.717, 4.733, 24.477], [5.366, 8.728, 17.093], [3.284, 10.068, 18.899], [4.156, 1.224, 24.527], [1.751, 6.597, 16.884], [6.266, 4.687, 20.836], [1.752, 2.987, 22.52], [7.161, 5.615, 16.565], [1.716, 1.233, 24.474], [6.969, 8.228, 24.478], [0.619, 1.15, 20.926], [5.594, 4.727, 23.004], [0.346, 4.73, 23.002], [8.262, 6.476, 24.102], [3.6, 1.721, 17.868], [9.851, 1.366, 19.297], [4.852, 4.657, 17.419], [1.858, 6.188, 20.103], [8.28, 8.199, 20.351], [4.159, 4.726, 24.528], [5.594, 1.226, 23.005], [9.407, 1.229, 24.53], [10.139, 1.716, 17.108], [1.754, 9.978, 22.52], [0.643, 10.178, 18.808], [9.41, 4.728, 24.527], [5.374, 2.611, 19.019], [1.778, 5.078, 18.264], [9.725, 2.981, 22.712], [3.203, 4.748, 20.443], [0.858, 7.324, 18.572], [8.26, 9.976, 24.103], [9.73, 9.981, 22.714], [4.477, 2.976, 22.714], [7.267, 10.041, 20.431], [6.501, 7.856, 15.098], [7.004, 6.479, 22.518], [9.728, 6.479, 22.708], [0.621, 4.682, 20.848], [2.034, 3.202, 20.49], [5.304, 10.471, 14.999], [6.983, 2.857, 20.313], [8.259, 2.978, 24.104], [4.479, 9.975, 22.712], [7.005, 9.973, 22.521], [6.969, 4.73, 24.474], [1.718, 8.227, 24.471], [9.813, 8.542, 19.03], [1.755, 6.475, 22.515], [8.208, 1.746, 16.665], [8.617, 10.25, 18.853], [4.479, 6.476, 22.711], [0.343, 1.232, 23.004], [0.443, 8.428, 20.836], [3.25, 1.342, 20.593], [5.913, 6.842, 18.683], [1.876, 9.855, 20.445], [4.526, 8.348, 19.088], [9.41, 8.226, 24.524], [5.804, 1.232, 20.893], [0.346, 8.227, 22.999], [5.597, 8.225, 23.004], [3.01, 6.475, 24.1], [3.009, 2.978, 24.103], [4.159, 8.225, 24.528], [6.988, 6.531, 20.339], [3.01, 9.975, 24.102], [7.002, 2.976, 22.521], [6.966, 1.227, 24.474], [5.368, 6.573, 16.598], [3.211, 4.393, 14.719], [4.412, 5.552, 14.978], [1.802, 4.97, 15.484], [4.448, 1.034, 19.384], [8.348, 1.325, 20.783], [3.654, 3.094, 15.72], [8.177, 2.603, 18.604], [3.556, 7.078, 17.715], [1.093, 9.038, 13.282], [8.403, 2.847, 15.075], [0.476, 8.036, 15.985], [5.699, 10.212, 19.084], [4.799, 3.02, 17.223], [6.33, 9.339, 15.832], [8.368, 5.554, 19.193], [1.774, 0.774, 17.479], [5.762, 8.269, 20.832], [0.611, 3.732, 17.396], [8.733, 7.645, 17.535], [9.932, 5.217, 16.877], [1.596, 8.885, 15.03], [6.187, 2.406, 16.567], [7.71, 10.334, 16.176], [8.552, 5.956, 17.495], [2.997, 3.729, 13.058]]}, "run_times": ["melt and quench of 2 cells with the learned potential PET-MAD, 64 runs (169 atoms): 4,422 to 5,879 s each on 4 vCPUs (AMD EPYC).", "r²SCAN relaxation, 128 runs (169 atoms): 109 to 1,428 s each on 16 vCPUs (AMD EPYC, Intel Xeon).", "HSE06 single point, 4 runs (169 atoms): 686 to 1,022 s each on 16 vCPUs (AMD EPYC)."]}